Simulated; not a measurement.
{"formula": "Cd3Zn2TeSe4", "space_group": "Imm2", "property": "band gap", "method": {"name": "HSE06, without phonons or spin–orbit coupling, but for the values that name the coupling", "program": "dft", "known_error": "In our tests on 150 semiconductors to which it gave 1 to 4 eV, HSE06 missed the measured gap by 0.3 eV on average, and was up to about 1 eV too narrow in ionic ones."}, "notes": ["The change that spin–orbit coupling makes to the gap is from HSE06 made self-consistent with it.", "In our tests on 16 gaps under 4 eV, HSE06 with the coupling was 0.2 eV narrower than measured on average, and it can be 1 eV narrower in an ionic crystal.", "Coordinates of k are in the reciprocal axes of the conventional cell."], "structure": {"cell": {"a": 4.215, "b": 21.477, "c": 5.929}, "sites": [["Cd", "2a", 0, 0, 0], ["Cd", "4d", 0, 0.3863, 0.0332], ["Zn", "4d", 0, 0.2042, 0.0311], ["Te", "2b", 0, 0.5, 0.804], ["Se", "4d", 0, 0.1101, 0.8001], ["Se", "4d", 0, 0.2904, 0.7558]], "relaxed_in": "r²SCAN+rVV10", "starting_structure": "a calculated one, made by putting other elements into a structure from the Materials Project or the Crystallography Open Database and relaxing it with the learned potential PET-OMat"}, "values": {"band_gap_eV": 1.27, "gap_type": "indirect, but nearly direct", "valence_top_at": "zone-boundary point k = (0, 1, 0)", "conduction_bottom_at": "Γ", "least_direct_gap_eV": 1.28, "least_direct_gap_at": "Γ", "band_gap_with_spin_orbit_eV": 1.2, "gap_type_with_spin_orbit": "direct, or nearly so", "least_direct_gap_with_spin_orbit_eV": 1.2}, "ground_state": {"method": "r²SCAN+rVV10", "program": "dft", "energy_above_hull_meV_per_atom": 29, "band_gap_eV": 0.82, "band_gap_with_spin_orbit_eV": 0.76, "magnetic_order": "none"}, "notes_on_the_results": {"notes": ["At their nearest, the two edges' k-points lie 0.29 Å⁻¹ apart."]}, "run_times": {"this_property": ["HSE06 single point (10 atoms, 64 k-points): 28 s on 16 vCPUs (AMD EPYC).", "HSE06 single point with band energies (10 atoms, 15 k-points, bands at 1 k-point): 27 s on 16 vCPUs (Intel Xeon).", "HSE06+SOC single point with band energies (10 atoms, 15 k-points, bands at 1 k-point): 1.9 min on 16 vCPUs (AMD EPYC).", "Together these used 45 vCPU-minutes."]}}